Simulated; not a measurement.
{"formula": "Sr2Cu3O4I2", "space_group": "I4/mmm", "property": "orbital make-up of the electronic states", "method": {"name": "r²SCAN+U (U = 3 eV on Cu), with Löwdin's projections of the states", "program": "our DFT code", "known_error": "In our tests on eleven compounds of Cr to Ni, VASP's U, which acts on other orbitals than our DFT code's, gave the d states 1 to 9 points more of the valence edge, in one made the lowest empty state another band's, and moved the d states' centre up by up to 0.4 eV and the anion's p down by up to 0.6 in the five where those were compared, while another choice of orbitals often changes a share by 10 to 60% of itself."}, "notes": ["Our DFT code projects the states on free atoms' orbitals, made orthogonal by Löwdin's method, and our own script averages over energy, so counts and shares are approximate.", "A shell's centre is the mean energy of the middle 80% of its filled states, over all its element's atoms, and its marks are the means around their 10% and 90% points. Its count includes its share of the bonds, so a formally empty shell has one too.", "What a shell has below the lowest energy that is counted, as in the 2s bands of N, O and F, is left out, so its count can be short.", "Energies are from the valence-band top, and states are counted down to −12 eV. A shell may have gaps between its marks, so its centre is a mean and needn't be a level. Weight in a distant band can pull a mark far out, and the centre too.", "The U lowers the filled states of the shell that it acts on and raises the empty ones, so these figures depend on its size.", "The shares of the highest filled and the lowest empty state are means over any states that are degenerate with them. Those within 0.3 eV can differ, since a flatter band nearby can outweigh that state.", "The rest of the states lies in shells that aren't named, such as most elements' outer s, or in no orbital, as between the atoms. Most metals' empty p shells aren't projected on, so their neighbours' counts and shares take in part of that weight.", "The empty d shell of Sr is projected on for the shares, and not for the counts.", "The d shell of Sr is wide enough to take in part of the neighbours' states, so its weight in the filled states can be too high.", "These states are calculated without spin–orbit coupling, which would split I 5p.", "The remaining notes are on the crystal's structure and ground state.", "In our tests on ten oxides and oxychlorides of divalent Cu, the gap in r²SCAN with a U missed measured ones by 0.4 eV on average, and was from 1.0 too narrow to 0.4 too wide.", "r²SCAN+U can choose the wrong magnetic order, or give one to a crystal that really has none."], "caution": "The crystal's structure or ground state is in some doubt; see the notes after the results.", "values": {"filled_shells": {"Cu 3d": {"electrons_per_atom": 9.2, "centre_eV": -4.07, "lower_mark_eV": -6.0, "upper_mark_eV": -2.0}, "O 2p": {"electrons_per_atom": 5.2, "centre_eV": -3.11, "lower_mark_eV": -6.0, "upper_mark_eV": -1.2}, "I 5p": {"electrons_per_atom": 5.7, "centre_eV": -1.97, "lower_mark_eV": -3.1, "upper_mark_eV": -0.8}}, "shares_within_0.3_eV_of_the_valence_band_top_percent": {"O 2p": 75, "Cu 3d": 20, "Sr 4d": 2, "I 5p": 1, "the rest": 2}, "shares_within_0.3_eV_of_the_conduction_band_bottom_percent": {"Cu 3d": 68, "O 2p": 16, "I 5p": 1, "Sr 4d": 1, "the rest": 14}, "shares_of_the_highest_filled_state_percent": {"O 2p": 77, "Cu 3d": 19, "Sr 4d": 1, "the rest": 2}, "shares_of_the_lowest_empty_state_percent": {"Cu 3d": 70, "O 2p": 12, "I 5p": 1, "Sr 4d": 1, "the rest": 16}, "other_spins_edge_below_the_valence_band_top_eV": 0.48, "other_spins_edge_above_the_conduction_band_bottom_eV": 0.02, "top_and_bottom_have_opposite_spins": false}, "structure": {"cell": {"a": 5.542, "c": 14.409}, "sites": [["Sr", "4e", 0, 0, 0.3812], ["Cu", "2a", 0, 0, 0], ["Cu", "4c", 0, 0.5, 0], ["O", "8h", 0.25, 0.25, 0], ["I", "4d", 0, 0.5, 0.25]], "relaxed_in": "r²SCAN+U (U = 3 eV on Cu)", "starting_structure": "a guess, made by putting other elements into a known structure and scaling its cell"}, "ground_state": {"method": "r²SCAN+U", "program": "our DFT code", "energy_above_hull_meV_per_atom": 12, "magnetic_order": "ferrimagnetic", "kind_of_order_is_decided_in_this_method": false}, "notes_on_the_results": {"notes": ["The remaining notes are on the crystal's structure and ground state.", "The magnetic order is undecided, since most of the net moment is that of Cu spins, alone or in chains or layers, on which the other spins' couplings largely cancel, and no order was obtained that differs only in that these alternate.", "The electrons with a U may settle in several states, and this is the lowest that a search found in this cell."]}, "run_times": {"this_property": ["Our DFT code, r²SCAN+U single point with density of states, 2 runs (11 atoms, 6×6×6 k-mesh, 11×11×11 k-mesh for the density of states, spin-polarised): 64 to 74 s each on 16 vCPUs (Intel Xeon).", "Of these, the runs added for the analysis of the shells (methods run: r²SCAN+U) used 17 vCPU-minutes.", "Of these, the runs added for the analysis of the band edges (methods run: r²SCAN+U) used 20 vCPU-minutes.", "A calculation may also rest on runs that weren't added for it."]}}